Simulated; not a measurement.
{"formula": "Mg3Pt4Si2", "space_group": "C2/m", "property": "orbital make-up of the electronic states", "method": {"name": "r²SCAN, with Löwdin's projections of the states", "program": "our DFT code", "known_error": "In our tests on 61 crystals, our DFT code and VASP agreed within 0.05 eV on a centre and 1 point on a share nine times in ten, but another choice of orbitals often changes a share by 10 to 60% of itself, and typically moves a centre by 0.1 eV, or by 0.3 for an early metal's d and 0.7 for a metal's p."}, "notes": ["Our DFT code projects the states on free atoms' orbitals, made orthogonal by Löwdin's method, and our own script averages over energy, so counts and shares are approximate.", "A shell's centre is the mean energy of the middle 80% of its filled states, over all its element's atoms, and its marks are the means around their 10% and 90% points. Its count includes its share of the bonds, so a formally empty shell has one too.", "Energies are from the Fermi level, and states are counted down to −12 eV, or −17 for Si 3p. A shell may have gaps between its marks, so its centre is a mean and needn't be a level. Weight in a distant band can pull a mark far out, and the centre too.", "Densities of states are of both spins, and are converged to about 5%, except beside narrow peaks and in dips. Those at the Fermi level are averaged over about 0.1 eV, so beside a steep edge they take in its tail.", "These states are calculated without spin–orbit coupling, which would split Pt 5d."], "caution": "Some of these results are doubtful; see the notes after them.", "values": {"filled_shells": {"Pt 5d": {"electrons_per_atom": 9.2, "centre_eV": -3.76, "lower_mark_eV": -5.7, "upper_mark_eV": -1.9}, "Si 3p": {"electrons_per_atom": 3.1, "centre_eV": -4.41, "lower_mark_eV": -7.1, "upper_mark_eV": -0.8}}, "states_at_the_fermi_level_per_eV_per_atom": 0.26, "mean_states_per_eV_per_atom_in_ranges_from_the_fermi_level": {"−1.5 to 0 eV": 0.36, "−0.3 to 0 eV": 0.28, "0 to 0.3 eV": 0.26, "0 to 1.5 eV": 0.28}, "shares_at_the_fermi_level_percent": {"Pt 5d": 31, "Si 3p": 28, "the rest": 41}, "states_at_the_fermi_level_per_eV_per_atom_of_its_element": {"Pt 5d": 0.19, "Si 3p": 0.33}}, "structure": {"cell": {"a": 9.71, "b": 4.219, "c": 8.117, "beta": 119.19}, "sites": [["Mg", "2a", 0, 0, 0], ["Mg", "4i", 0.3564, 0, 0.3107], ["Pt", "4i", 0.0744, 0, 0.3896], ["Pt", "4i", 0.274, 0, 0.9115], ["Si", "4i", 0.3367, 0, 0.6697]], "relaxed_in": "r²SCAN", "starting_structure": "a calculated one from the Alexandria database"}, "ground_state": {"method": "r²SCAN", "program": "our DFT code", "energy_above_hull_meV_per_atom": 78, "magnetic_order": "none"}, "notes_on_the_results": {"notes": ["Within 1.5 eV of the Fermi level the density of states, per eV and atom and averaged over about 0.1 eV, is highest (0.48) at the lower end of that range. Within 1.5 eV of the Fermi level it is lowest (0.25) at +1.05 eV.", "The rest of the states lies in shells that aren't named, such as most elements' outer s, or in no orbital, as between the atoms. At the Fermi level it is so large that the named shells are a poor description. Most metals' empty p shells aren't projected on, so their neighbours' counts and shares take in part of that weight."]}, "run_times": {"this_property": ["Our DFT code, r²SCAN single point with density of states (9 atoms, 10×10×10 k-mesh, 17×17×17 k-mesh for the density of states): 54 s on 16 vCPUs (AMD EPYC)."]}}